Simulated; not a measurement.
{"material": "amorphous Hf₆₄Al₂₅Y₁₁ oxide", "family": "amorphous high-κ oxides", "design": {"base": "Hf", "second": "Y", "second_percent": 11, "third": "Al", "third_percent": 25, "fourth": null, "fourth_percent": 0, "nitrogen": 0}, "nominal_atomic_percent": {"Al": 8.87, "Hf": 22.7, "O": 64.54, "Y": 3.9}, "method": "One cell of this glass, which learned potentials quenched from the melt and DFT then relaxed. One cell's values scatter about the glass's. Springs kept the hot anions from pairing. So fast a quench leaves more disorder than a real glass has, and the composition may really crystallise or unmix. VASP then calculated the cells in r²SCAN+rVV10 at one k-point, without spin. A cell counts as relaxed if no force is over 0.15 eV/Å. A learned potential proposes how the ions follow a strain or a field, and directions in which it slides are pinned. That can leave one cell's modulus a fifth too high. The moduli are Voigt's averages, an upper bound. Neighbours are counted within 1.32 times the cation's usual distance to its three nearest anions, and their means are over the cations. The mean bond length averages each kind of bond's median. The formation energy is from the elements' crystals and molecules, whose runs had their own cutoff and k-meshes, with no correction. The electrons' responses are plain r²SCAN's. The spectrum is of independent electrons on a finer mesh, with the empty bands raised by HSE06's shift. Tauc's line is fitted where α is 30,000 to 200,000 per cm, and no gap is given where it ends well below the cells' lowest transitions. The index is at 633 nm, from ε∞ in a finite field, with that spectrum's dispersion.", "check_against_measurements": {"summary": "Against measurements on dense films and bulk glasses of oxides and oxynitrides, this method's mean error, and its root-mean-square error in a change, were: density 1% low and 5% (45 cases); Young's modulus 18% low and 21% (29 cases); index 1% high and 3% (34 cases); dielectric constant κ 3% low and 37% (76 cases); Tauc gap 13% low and 23% (31 cases, and 1 with no value). Over amorphous materials of all sorts, they were 1% high and 2% for 50 bond lengths, and 1% high and 13% for 53 coordination numbers. No formation energy or thermal conductivity was compared.", "properties": {"density": {"bar": "met", "least_change_taken_as_resolved": "12%"}, "Young's modulus": {"bar": "missed, with an error in a change of 21% (23% among films), against a bar of 11% and 64% for predicting no change", "least_change_taken_as_resolved": "26%"}, "refractive index": {"bar": "missed, with an error in a change of 4.1% among films, against a bar of 3.5% and 19% for predicting no change", "least_change_taken_as_resolved": "7%"}, "dielectric constant κ": {"bar": "missed, with an error in a change of 37% (45% among films), against a bar of 15% and 90% for predicting no change", "least_change_taken_as_resolved": "57%"}, "Tauc gap": {"bar": "missed, with an error in a change of 23%, against a bar of 9% and 39% for predicting no change", "least_change_taken_as_resolved": "26%"}, "mean bond length": {"bar": "missed, with an error in a change of 2.7% among films, against a bar of 2% and 22% for predicting no change", "least_change_taken_as_resolved": "4%"}, "mean coordination number": {"bar": "missed, with an error in a change of 13% (15% among films), against a bar of 10% and 69% for predicting no change", "least_change_taken_as_resolved": "17%"}}}, "atoms_in_the_cell": {"Al": 9, "Hf": 23, "O": 64, "Y": 3}, "density_g_per_cm3": 7.864, "youngs_modulus_gpa": 145.577, "mean_coordination": 5.886, "mean_bond_length_angstrom": 2.07, "formation_energy_ev_per_atom": -3.627, "bulk_modulus_gpa": 125.138, "shear_modulus_gpa": 55.729, "failures": [], "structure_from_the_learned_potential": {"cubic_cell_side_angstrom": 10.637, "positions_angstrom": {"Al": [[10.422, 10.303, 4.836], [8.207, 0.15, 3.168], [2.705, 2.463, 2.284], [4.567, 4.829, 3.098], [6.411, 7.45, 8.676], [1.182, 0.962, 10.275], [10.145, 3.256, 0.371], [2.896, 2.405, 8.521], [4.921, 3.089, 6.581]], "Hf": [[9.833, 5.875, 9.695], [10.157, 5.812, 4.238], [5.447, 2.511, 9.755], [7.3, 2.826, 4.901], [7.718, 4.777, 7.546], [2.378, 8.163, 3.769], [1.439, 5.835, 1.495], [10.582, 8.862, 1.518], [10.371, 2.787, 3.667], [6.986, 10.063, 0.073], [4.749, 6.648, 6.207], [9.908, 9.442, 9.01], [6.963, 5.24, 0.296], [6.934, 7.486, 2.721], [2.372, 4.67, 5.833], [3.493, 10.358, 1.439], [4.319, 7.375, 0.744], [2.409, 1.02, 5.188], [8.033, 7.848, 5.662], [5.892, 1.905, 2.205], [2.679, 5.208, 8.847], [7.369, 0.668, 7.371], [0.518, 7.295, 6.98]], "O": [[1.827, 9.352, 1.988], [1.617, 2.042, 3.567], [5.117, 0.854, 0.523], [0.828, 5.984, 8.5], [0.619, 9.97, 10.448], [4.173, 4.692, 7.287], [2.63, 6.414, 7.085], [3.52, 3.469, 9.802], [7.554, 0.742, 1.578], [3.191, 4.119, 2.197], [3.39, 2.824, 5.601], [6.087, 7.406, 4.721], [0.74, 4.536, 0.039], [6.06, 3.424, 0.853], [10.084, 2.324, 1.815], [4.143, 9.246, 2.982], [7.084, 9.63, 6.291], [6.804, 1.03, 9.253], [8.906, 9.386, 0.25], [0.533, 4.004, 5.329], [9.183, 1.188, 4.397], [0.163, 7.105, 0.407], [8.551, 6.985, 3.874], [9.824, 8.89, 5.769], [1.241, 6.579, 5.11], [7.125, 9.046, 8.977], [5.515, 6.01, 2.066], [6.327, 4.204, 6.054], [6.039, 1.644, 6.143], [7.304, 9.297, 3.583], [3.056, 6.842, 2.322], [7.981, 6.598, 1.304], [8.787, 4.335, 0.186], [0.618, 1.07, 5.97], [3.885, 5.397, 4.651], [4.804, 7.917, 7.853], [4.018, 1.335, 2.858], [8.781, 4.033, 4.188], [9.604, 7.623, 8.402], [0.388, 4.663, 2.781], [1.524, 9.857, 4.536], [2.226, 0.855, 8.852], [6.828, 6.68, 7.038], [3.716, 9.122, 10.478], [9.511, 4.367, 8.252], [0.51, 7.29, 2.874], [4.509, 2.046, 7.998], [10.6, 2.086, 9.764], [3.72, 10.608, 6.238], [2.851, 6.287, 10.504], [2.264, 1.386, 0.947], [5.81, 3.544, 3.488], [6.055, 8.635, 1.154], [9.813, 9.902, 3.064], [7.797, 6.142, 9.221], [1.124, 8.975, 7.895], [8.28, 2.585, 6.783], [6.734, 1.12, 3.841], [6.55, 3.934, 8.942], [1.818, 3.554, 7.731], [5.534, 6.524, 10.025], [3.679, 8.127, 5.33], [9.296, 0.346, 7.928], [9.365, 6.254, 6.173]], "Y": [[5.367, 9.768, 4.851], [3.222, 9.478, 8.101], [10.369, 2.464, 7.535]]}}, "structure_relaxed_by_dft": {"cubic_cell_side_angstrom": 10.599, "positions_angstrom": {"Al": [[10.397, 10.262, 4.828], [8.175, 0.155, 3.168], [2.684, 2.462, 2.238], [4.547, 4.826, 3.078], [6.401, 7.42, 8.648], [1.156, 0.945, 10.221], [10.089, 3.227, 0.389], [2.882, 2.392, 8.493], [4.908, 3.089, 6.562]], "Hf": [[9.791, 5.858, 9.689], [10.106, 5.776, 4.222], [5.434, 2.507, 9.717], [7.262, 2.823, 4.86], [7.723, 4.77, 7.498], [2.367, 8.112, 3.773], [1.445, 5.799, 1.502], [10.53, 8.82, 1.512], [10.334, 2.754, 3.693], [6.955, 10.047, 0.067], [4.748, 6.614, 6.187], [9.857, 9.398, 8.97], [6.926, 5.216, 0.292], [6.92, 7.46, 2.699], [2.355, 4.661, 5.817], [3.463, 10.31, 1.433], [4.303, 7.353, 0.752], [2.422, 1.024, 5.132], [7.997, 7.832, 5.63], [5.855, 1.892, 2.195], [2.678, 5.192, 8.825], [7.37, 0.687, 7.332], [0.513, 7.251, 6.965]], "O": [[1.818, 9.291, 1.979], [1.622, 2.058, 3.537], [5.103, 0.84, 0.512], [0.836, 5.972, 8.501], [0.617, 9.914, 10.406], [4.159, 4.681, 7.263], [2.615, 6.395, 7.068], [3.507, 3.448, 9.778], [7.525, 0.741, 1.578], [3.183, 4.114, 2.167], [3.381, 2.822, 5.58], [6.062, 7.375, 4.694], [0.73, 4.5, 0.06], [6.026, 3.414, 0.854], [10.028, 2.299, 1.837], [4.133, 9.205, 2.97], [7.066, 9.604, 6.27], [6.798, 1.036, 9.209], [8.873, 9.361, 0.263], [0.506, 3.985, 5.344], [9.092, 1.198, 4.41], [0.185, 7.081, 0.408], [8.52, 6.95, 3.851], [9.801, 8.842, 5.751], [1.244, 6.542, 5.094], [7.131, 9.015, 8.943], [5.515, 5.981, 2.047], [6.3, 4.212, 6.024], [6.022, 1.655, 6.126], [7.311, 9.251, 3.596], [3.065, 6.798, 2.34], [7.975, 6.599, 1.265], [8.741, 4.314, 0.206], [0.603, 1.098, 5.876], [3.874, 5.381, 4.632], [4.8, 7.893, 7.829], [3.98, 1.326, 2.848], [8.744, 4.028, 4.153], [9.557, 7.577, 8.37], [0.412, 4.622, 2.797], [1.536, 9.819, 4.518], [2.184, 0.85, 8.786], [6.805, 6.666, 7.006], [3.708, 9.091, 10.425], [9.498, 4.358, 8.249], [0.502, 7.248, 2.873], [4.49, 2.03, 7.969], [10.534, 2.07, 9.735], [3.72, 10.583, 6.202], [2.839, 6.261, 10.487], [2.245, 1.371, 0.923], [5.777, 3.534, 3.473], [6.032, 8.617, 1.154], [9.796, 9.892, 3.07], [7.76, 6.121, 9.182], [1.102, 8.943, 7.861], [8.257, 2.612, 6.751], [6.677, 1.099, 3.833], [6.534, 3.924, 8.901], [1.816, 3.55, 7.705], [5.501, 6.502, 9.983], [3.665, 8.101, 5.334], [9.288, 0.345, 7.869], [9.318, 6.212, 6.159]], "Y": [[5.345, 9.741, 4.836], [3.209, 9.434, 8.051], [10.346, 2.474, 7.501]]}}, "run_times": ["melt and quench on the learned potential PET-MAD-S 1.6 (with VASP's single points, to correct its pressure), 6 runs (96 to 104 atoms): 8,055 to 9,783 s each on 4 vCPUs (AMD EPYC).", "r²SCAN+rVV10 relaxation in VASP, 6 runs (96 to 104 atoms): 339 to 1,042 s each on 16 vCPUs (AMD EPYC).", "r²SCAN response to a field in VASP, 4 runs (96 to 104 atoms): 1,541 to 1,902 s each on 16 vCPUs (AMD EPYC).", "r²SCAN+rVV10 force constants in VASP, 4 runs (96 to 104 atoms): 628 to 713 s each on 16 vCPUs (AMD EPYC).", "r²SCAN+rVV10 elastic constants in VASP, 6 runs (96 to 104 atoms): 785 to 1,070 s each on 16 vCPUs (AMD EPYC, Intel Xeon).", "HSE06 levels in VASP, 4 runs (96 to 104 atoms): 148 to 355 s each on 16 vCPUs (AMD EPYC, Intel Xeon).", "r²SCAN optical spectrum in VASP, 4 runs (96 to 104 atoms): 600 to 978 s each on 16 vCPUs (AMD EPYC)."]}